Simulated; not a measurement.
{"material": "amorphous Ge₄₀As₂₂Se₃₈", "nominal_atomic_percent": {"As": 22.0, "Ge": 40.0, "Se": 38.0}, "how_its_cells_were_made": "A learned potential (a NEP) cooled 6 melts of about 100 atoms (starting temperature 1200 K) at 0.7 K/ps, under 0.3 GPa, and another, PET-MAD, annealed them. VASP, in r²SCAN+rVV10 without spin, then relaxed each glass's atoms and volume at 0 K. The melts were cooled under a load, which was chosen to bring six trial glasses near their measured densities. So fast a quench leaves more disorder than a real glass has, and the composition may really crystallise or unmix.", "cell": "Number 6 of 6. One cell's values scatter about the glass's.", "atoms_in_the_cell": {"As": 22, "Ge": 40, "Se": 38}, "structure": {"method": "A learned potential's quench, last relaxed in r²SCAN+rVV10 by our DFT code.", "cubic_cell_side_angstrom": 13.816, "positions_angstrom": {"As": [[5.97, 4.57, 5.84], [11.95, 12.98, 3.03], [5.16, 0.57, 10.39], [9.03, 11.0, 11.54], [9.03, 13.54, 11.08], [9.64, 4.72, 3.65], [10.14, 0.62, 3.92], [10.64, 7.75, 5.45], [7.75, 5.44, 7.32], [9.01, 5.45, 11.54], [9.69, 7.12, 3.15], [1.11, 3.57, 0.51], [9.34, 5.09, 0.14], [7.29, 7.73, 6.51], [7.96, 11.14, 6.04], [5.42, 2.4, 6.81], [10.34, 1.24, 0.54], [7.03, 13.03, 9.57], [1.65, 13.55, 2.37], [3.48, 13.32, 8.88], [7.17, 0.99, 5.83], [6.01, 12.65, 6.25]], "Ge": [[0.03, 9.35, 0.36], [7.19, 4.44, 3.67], [8.2, 0.76, 8.05], [11.34, 8.19, 8.1], [8.34, 1.25, 12.96], [13.01, 7.17, 5.56], [8.36, 11.11, 2.01], [5.66, 2.9, 9.37], [2.73, 11.75, 10.69], [0.39, 2.59, 12.18], [2.06, 11.17, 2.77], [9.77, 12.74, 5.65], [6.79, 13.8, 0.52], [11.15, 3.4, 13.64], [1.48, 2.21, 6.78], [8.35, 10.43, 9.15], [12.93, 10.76, 6.36], [7.46, 7.76, 4.04], [2.17, 5.36, 5.13], [0.13, 13.81, 4.32], [10.63, 7.44, 11.5], [3.0, 8.28, 11.54], [3.47, 1.69, 5.34], [1.11, 5.94, 13.68], [5.17, 11.97, 3.99], [9.04, 8.87, 12.96], [1.57, 1.11, 9.07], [5.94, 9.79, 9.7], [13.11, 5.75, 7.55], [13.68, 0.19, 12.08], [7.07, 10.21, 3.87], [4.07, 0.28, 2.94], [12.04, 11.1, 13.61], [2.48, 8.89, 0.05], [7.48, 3.47, 0.06], [4.87, 7.74, 6.97], [9.87, 5.42, 6.02], [6.77, 6.39, 12.01], [5.18, 7.59, 10.5], [11.33, 13.41, 12.77]], "Se": [[10.47, 0.03, 7.64], [8.13, 2.77, 9.28], [9.27, 7.99, 9.41], [4.52, 0.5, 0.51], [11.32, 11.1, 4.51], [13.45, 2.16, 5.22], [1.58, 9.7, 10.18], [0.23, 5.88, 3.86], [10.28, 9.82, 1.12], [12.17, 3.67, 11.51], [6.05, 6.34, 2.79], [3.3, 3.68, 3.92], [6.54, 2.71, 2.19], [0.15, 9.77, 2.74], [0.63, 9.0, 6.09], [0.4, 12.72, 6.45], [12.85, 7.14, 0.26], [1.87, 6.15, 11.45], [3.3, 7.47, 5.18], [11.39, 10.53, 11.34], [1.55, 4.61, 7.42], [2.13, 2.89, 10.57], [11.63, 10.62, 8.27], [2.78, 6.88, 1.27], [13.4, 13.8, 9.72], [11.35, 4.16, 7.46], [12.99, 7.03, 9.55], [4.46, 6.19, 8.72], [1.77, 12.69, 12.72], [3.71, 10.55, 1.14], [4.84, 11.0, 11.54], [8.2, 13.42, 2.74], [4.56, 9.99, 7.73], [5.58, 4.5, 12.85], [3.18, 10.96, 4.86], [6.86, 11.45, 0.21], [6.89, 8.15, 13.69], [12.82, 3.46, 1.57]]}}, "density": {"method": "The volume that VASP's r²SCAN+rVV10 gave after the learned potential's quench.", "known_error": "It was about 4% under the measured density in 32 chalcogenide glasses and films.", "g_per_cm3": 4.76}, "thermal_conductivity": {"method": "Calculated by the harmonic theory of Allen and Feldman, in r²SCAN+rVV10 without spin, by our plane-wave PAW DFT code. That relaxed the cell's atoms again at its volume, to 0.003 eV/Å, and found its force constants by perturbation theory, at 300 eV and Γ. They were interpolated to 4×4×4 wavevectors, with the long-ranged forces of the Born charges. A mode's diffusivity sums its couplings to the others by the heat flux, and we gave that sum's delta function a Gaussian's standard deviation of 0.45 meV, which is four spacings of the lower half of the modes. The modes have Bose–Einstein statistics, and the structure is frozen at every temperature. Anharmonicity, the long free paths of sound waves, any electrons' heat and a film's interfaces are left out.", "known_error": "It usually reads low, and it failed its check on changes. For about 35 chalcogenide glasses and films at room temperature, it gave a median of about 0.75 of the measured value, and 0.6 to 1.15 for eight in ten. Most bulk selenides read about 0.7, as did Ge₂Sb₂Te₅, the best-measured film, while one laboratory's films and two Te-rich glasses mostly read high. It followed the changes among bulk Ge–Ga–Se glasses, but among like tellurides it did worse than assuming none. Other temperatures are unchecked, and many such glasses soften or crystallise below 600 K.", "at_300_k_w_per_m_k": 0.191, "along_x_y_and_z_at_300_k_w_per_m_k": [0.197, 0.209, 0.168], "by_temperature_w_per_m_k": {"100 K": 0.168, "150 K": 0.181, "200 K": 0.187, "250 K": 0.19, "300 K": 0.191, "400 K": 0.193, "500 K": 0.194, "600 K": 0.194}}, "dielectric_response": {"method": "Perturbation theory in r²SCAN+rVV10 by our DFT code, on one shifted k-point, with the ions' part from the harmonic modes at Γ. One soft mode can dominate that part in a cell.", "known_error": "These weren't checked against measurements, and defect levels in a quenched cell's gap can inflate them. In 99 chalcogenide cells the electronic constant was a median 6% above that of a method in VASP, and the static one 9%. In this cell, the program warned that the k-points may be too few for this response.", "electronic_dielectric_constant": 14.1, "static_dielectric_constant": 18.8, "mean_born_charges_e": {"As": -0.2, "Ge": 1.73, "Se": -1.7}}, "run_times": ["r²SCAN+rVV10 relaxation, perturbation theory with a field and Allen–Feldman sums in our DFT code (100 atoms): 906 s on 16 vCPUs (AMD EPYC)."]}